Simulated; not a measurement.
{"formula": "Bi3MnO7", "space_group": "Pm", "property": "magnetic ground state among collinear orders", "method": {"name": "r²SCAN+U (U = 1.7 eV on Mn)", "program": "dft", "known_error": "On oxides and halides with a U in our tests, it told rightly whether a magnet has a net moment or is an antiferromagnet in 158 of 184, missed measured ordered moments by 0.3 μB on average, and gave an order to 10 of 11 that really have none. Its competing phases and elements may have used one too. Put on one zero, their energies agreed within 0.13 meV per atom in nine of ten, but about one magnetic run in fifty ended in another state."}, "notes": ["The moments are spins alone, and a site's is that within a sphere whose radius is about 0.4 of its atom's shortest bond.", "A label such as O5 counts that element's sites, in the structure's order.", "The values with spin–orbit coupling rest on a further run, with no atom moved and the spins started along c. All the others leave it out.", "In our tests on oxides, the gap in r²SCAN with a U missed measured ones by 0.5 eV on average, and was about as often too wide as too narrow."], "caution": "Some of these results are doubtful; see the notes after them.", "structure": {"cell": {"a": 6.487, "b": 7.452, "c": 6.576, "beta": 106.5}, "sites": [["Bi", "1a", 0, 0, 0], ["Bi", "1a", 0.4125, 0, 0.5178], ["Bi", "1b", 0.4147, 0.5, 0.5872], ["Bi", "1b", 0.923, 0.5, 0.014], ["Bi", "2c", 0.8635, 0.2435, 0.4503], ["Mn", "2c", 0.4406, 0.2568, 0.0296], ["O", "1a", 0.0234, 0, 0.3417], ["O", "1a", 0.3844, 0, 0.0758], ["O", "1a", 0.768, 0, 0.6178], ["O", "1b", 0.0367, 0.5, 0.3376], ["O", "1b", 0.4772, 0.5, 0.9599], ["O", "1b", 0.7731, 0.5, 0.694], ["O", "2c", 0.1381, 0.2891, 0.9887], ["O", "2c", 0.3916, 0.2173, 0.7351], ["O", "2c", 0.5145, 0.2882, 0.3333], ["O", "2c", 0.7539, 0.2448, 0.0814]], "relaxed_in": "r²SCAN+U (U = 1.7 eV on Mn)", "starting_structure": "a calculated one from the Alexandria database"}, "values": {"magnetic_order": "antiferromagnetic", "kind_of_order_is_decided_in_this_method": true, "net_moment_μB_per_formula_unit": 0.0, "site_moments_μB": {"Mn": [2.66, -2.66], "O5": [0.06, -0.06], "O10": [0.05, -0.05]}, "with_spin_orbit": {"sizes_of_spin_moments_μB": {"Mn": 2.66}}, "without_it_on_the_same_k_points": {"sizes_of_spin_moments_μB": {"Mn": 2.66}}, "list_of_orders_from_another_structure_or_filling": [{"order": "parallel spins", "energy_meV_per_magnetic_atom": 0}, {"order": "spins opposed in none of the Mn–Mn pairs at 3.72 Å, all at 6.49 Å, none at 7.44 Å and all at 7.47 Å", "energy_meV_per_magnetic_atom": 19.4}, {"order": "spins opposed in none of the Mn–Mn pairs at 3.72 Å, 1/4 at 6.49 Å, none at 7.44 Å and 1/4 at 7.47 Å", "energy_meV_per_magnetic_atom": 20}, {"order": "spins opposed in none of the Mn–Mn pairs at 3.72 Å, half at 6.49 Å, none at 7.44 Å and half at 7.47 Å", "energy_meV_per_magnetic_atom": 39}, {"order": "the ground state's order (spins opposed in half of the Mn–Mn pairs at 3.72 Å, half at 6.49 Å, all at 7.44 Å and half at 7.47 Å)", "energy_meV_per_magnetic_atom": 51}, {"order": "spins opposed in all of the Mn–Mn pairs at 3.72 Å, half at 6.49 Å, none at 7.44 Å and half at 7.47 Å", "energy_meV_per_magnetic_atom": 57}]}, "ground_state": {"method": "r²SCAN+U", "program": "dft", "energy_above_hull_meV_per_atom": 54}, "notes_on_the_results": {"notes": ["By their coarse meshes of k-points, the list's energies can be several meV off.", "The runs in the list of orders had another structure, spin state or filling of the orbitals than the ground state, so their energies don't measure the coupling of its spins.", "The crystal's relaxation began in space group C222_1 with 22 atoms in the primitive cell, and didn't keep that symmetry.", "Spins are parallel out to 3.62 Å, and opposed in all of the Mn–Mn pairs at 3.83 Å. The spins form (011) layers 2.5 Å apart, two up and two down. The pairs that O bridges at over 140° are Mn–O–Mn at 3.62 Å (145°), all parallel; and Mn–O–Mn at 3.83 Å (149°), all opposed.", "This is the lowest state found from 18 collinear starts. The list's distances and energies, per Mn, are from rougher runs with fewer k-points, on the structure to which parallel spins first relaxed. With the two compared states relaxed and with the full k-points, this state lies 217 meV per Mn below parallel spins. The list leaves out further states, from +42 up.", "This order ends lower than in the list, after a relaxation that strains the crystal by up to 1.9% and shifts atoms by up to 0.87 Å.", "Parallel spins gain 103 meV per Mn by a distortion that changes the crystal's symmetry, to which an opposed order led, and the comparison allows for that.", "The ground state's band edges weren't searched for again with spin–orbit coupling, so its gap with that may be too wide."]}}